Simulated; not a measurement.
{"formula": "Y2FeRhGa4", "space_group": "Amm2", "property": "altermagnetism and spin splitting", "method": {"name": "r²SCAN", "program": "dft", "known_error": "Its classing of a given order agreed with a second analysis for all 137 antiferromagnets in our tests, so it is as sure as the calculated order and structure."}, "notes": ["The remaining notes are on the crystal's structure and ground state.", "r²SCAN puts the magnetic metals Cr, Fe and Co too low in energy beside many of their compounds, so one that has been made can seem unstable, most of all where that element is among its competing phases.", "r²SCAN can give a metal moments that are too large, or that the real one lacks, and can choose the wrong order."], "caution": "The crystal's structure or ground state is in some doubt; see the notes after the results.", "structure": {"cell": {"a": 6.491, "b": 4.318, "c": 10.246}, "sites": [["Y", "2a", 0, 0, 0], ["Y", "2b", 0.5, 0, 0.1616], ["Fe", "2a", 0, 0, 0.2889], ["Rh", "2b", 0.5, 0, 0.8767], ["Ga", "4c", 0.1926, 0, 0.7124], ["Ga", "4c", 0.3038, 0, 0.4474]], "relaxed_in": "r²SCAN", "starting_structure": "a calculated one from the Open Quantum Materials Database"}, "values": {"is_altermagnet": false, "largest_spin_moment_within_a_sphere_μB": 2.75}, "ground_state": {"method": "r²SCAN", "program": "dft", "energy_above_hull_meV_per_atom": 91, "magnetic_order": "antiferromagnetic"}, "notes_on_the_results": {"notes": ["In the calculated order, spins are opposed in all of the Fe–Fe pairs at 4.32 Å and in half at 5.56 Å. The real crystal's pattern can be another.", "It isn't an altermagnet, since a translation takes one spin's atoms to the other's, which makes the two spins' bands the same at every k-point. None of the orders that were searched is one.", "The remaining notes are on the crystal's structure and ground state.", "Against the structure on which the magnetic orders were first compared, the lowest one's relaxation strains the crystal by up to 1.8%."]}}